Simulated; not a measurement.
{"formula": "Ba2Pd6BiAs", "space_group": "R-3m", "property": "optical response and colour of a metal", "method": {"name": "r²SCAN", "program": "dft", "known_error": "In our tests on 21 metals, its reflectance near 633 nm missed the measured one by 4 percentage points in the median, but by 19 to 28 in copper, TiN and AuAl₂, and in an earlier test by 38 in VN."}, "notes": ["The spectrum is that of independent particles, without local fields or spin–orbit coupling. The free electrons' damping isn't calculated, but taken as 0.1 eV. The transitions between bands are smeared by 0.1 eV, and their lifetimes, which would smooth peaks and dips, are left out.", "A reflectance is a flat surface's at normal incidence, and the colour is that of its mirror reflection in daylight. They and ε are means over polarisations. The film is free-standing and has that mean ε, and the sunlight is AM1.5G. The sphere is far smaller than the wavelength, and a value for a range is a mean over photon energy.", "The lowest plasmon is taken as the first energy at which ε₁ rises through zero with an ε₂ under 2, or under 5 if that zero is sharp. The strongest peak of energy loss can lie far higher. Over 8 eV ε₁ often grazes zero, so the plasmon can be many eV wide, and another zero could have counted. Its energy hasn't been tested against measurement."], "values": {"unscreened_plasma_energy_of_free_electrons_eV": 2.72, "least_unscreened_plasma_energy_over_polarisations_eV": 2.19, "polarisation_of_plasmon_and_onset": "across c", "lowest_plasmon_eV": 9.42, "interband_onset_eV": null, "reflectance_percent": {"450 nm": 45, "550 nm": 51, "633 nm": 50, "650 nm": 49}, "permittivity_at_633_nm": {"ε1": 1.9, "ε2": 17}, "interband_ε2": {"0.5 eV": 50, "0.75 eV": 27, "1 eV": 13, "1.25 eV": 12, "1.5 eV": 16, "2 eV": 17, "3 eV": 7.9, "5 eV": 5.2}, "colour_CIELAB": {"L*": 76, "a*": -2, "b*": 5, "C*": 5}, "sunlight_absorbed_by_an_opaque_piece_percent": 51, "daylight_through_a_10_nm_film_percent": 30, "width_of_hyperbolic_range_eV": 0.0, "absorption_of_a_small_sphere_in_water_um2_per_um3": {"400 to 700 nm": 22, "700 to 1350 nm": 7.1}, "mean_interband_ε2_from_800_to_2500_nm": 21}, "structure": {"cell": {"a": 6.729, "c": 18.097}, "sites": [["Ba", "6c", 0, 0, 0.2787], ["Pd", "18h", 0.1404, 0.8596, 0.1179], ["Bi", "3a", 0, 0, 0], ["As", "3b", 0, 0, 0.5]], "relaxed_in": "r²SCAN", "starting_structure": "a calculated one from the Alexandria database"}, "ground_state": {"method": "r²SCAN", "program": "dft", "energy_above_hull_meV_per_atom": 62, "magnetic_order": "none"}, "notes_on_the_results": {"notes": ["The free electrons' plasma energy is 2.72 eV (3.0 across c and 2.2 along c). The plasmon is given for light polarised across c, where the crystal conducts best. That polarisation's ε₁ first rises through zero at 1.06 eV, but with an ε₂ of 15 that is too damped to count as a plasmon. The lowest zero that is sharp, or has little loss, is the plasmon at 9.42 eV.", "Up to 8 eV, the mean ε₂ of the transitions between bands has local peaks of 20 at 1.7 eV and 6.3 at 6.0 eV. For light polarised across c, the ε₂ of the transitions between bands is already over 1 at 0.3 eV, the lowest energy that is looked at, so no onset is given. A clear window, in which it stays under 1 just above the plasmon, is looked for only where the plasmon lies under 5 eV.", "At 633 nm, depending on the polarisation, it reflects 51% across c and 47% along c, a contrast of 4 points.", "The absorption of a small sphere of it in water has no strong, clear peak between 0.5 and 5 eV, but rises to 49 μm² per μm³ by 5 eV. The sphere's plasmon needs ε₁ near −3.5 and a small ε₂.", "From 1.97 eV to 2.26 eV, ε₁ is negative for one polarisation and positive for another, and that is the widest of several such stretches. But to count as hyperbolic it has to be larger in size than ε₂ in both, and no such range is 0.05 eV wide. Within that stretch it comes nearest at 2.17 eV, where ε is −2.0 + 15i across c and 2.3 + 17i along c."]}, "run_times": {"this_property": ["r²SCAN single point with independent-particle optics (10 atoms, 320 k-points, 188 bands, k·p interpolation between the k-points): 2.5 min on 4 vCPUs (AMD EPYC)."]}}